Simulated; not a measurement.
{"formula": "Bi", "space_group": "Cmce", "property": "surface energy and work function", "of": {"face": "(1 0 1)", "termination": "Bi, with Bi at 0.24 Å and Bi at 2.05 Å beneath it as cut"}, "method": {"name": "r²SCAN+rVV10 on a slab", "program": "dft", "known_error": "In our r²SCAN tests, work functions were 0.2 eV too low on average and up to 0.7 (37 faces of 16 crystals), and five elements' mean surface energies within 21% of measurement; compounds' are untested."}, "notes": ["The surface stress is rough: in our test on one face of a metal, it went from 0.8 to 1.9 N/m with the mesh and the thickness.", "The cut breaks 27.1 Bi–Bi (3.39 to 3.54 Å) bonds per nm², for the two new faces together.", "The slab is bare and stoichiometric. A learned potential (PET-OMat) chose its cut and starting positions, from which r²SCAN+rVV10 relaxed it, with its middle held. A reconstruction may have been missed, and no other thickness was tried.", "The values leave out spin–orbit coupling."], "caution": "Some of these results are doubtful; see the notes after them.", "structure": {"cell": {"a": 11.598, "b": 6.644, "c": 6.58}, "sites": [["Bi", "8d", 0.1999, 0, 0], ["Bi", "8f", 0, 0.1873, 0.3422]], "relaxed_in": "r²SCAN+rVV10", "starting_structure": "a calculated one from the Materials Project", "slab": {"atoms": 32, "thickness_A": 11.4, "surface_cell": {"a": 6.64, "b": 13.33, "gamma": 90.0}}}, "values": {"surface_energy_J_per_m2": 0.42, "work_function_eV": 4.0, "tensile_surface_stress_averaged_over_directions_N_per_m": 0.5, "outer_atoms_move_out_from_slab_middle_A": {"Bi": -0.22}}, "measured": ["Measured on Bi (phase not stated): mean surface energy 0.5 J/m² (513 K).", "Measured on Bi (phase not stated): mean surface energy 0.55 J/m² (523 K).", "Measured on Bi (phase not stated): mean surface energy 0.501 J/m² (509 to 518 K).", "Measured on Bi (R-3m): work function 4.4 eV (average over several experimental determinations).", "Measured on Bi (rhombohedral, R-3m): work function 4.4 eV (photoelectric)."], "ground_state": {"method": "r²SCAN+rVV10", "program": "dft", "energy_above_hull_meV_per_atom": 123, "magnetic_order": "none"}, "notes_on_the_results": {"notes": ["Another cut of this face, which the learned potential puts about as low or lower, wasn't calculated to the end or failed a check.", "The remaining notes are on the crystal's structure and ground state.", "Started from a learned potential's guess instead, DFT relaxes the crystal into another form, with space group Fmmm and 33.08 Å³ per atom, which is 44 meV per atom lower.", "The crystal lies 123 meV per atom above another structure of this formula, a measured one (COD 9009658) in space group R-3m."]}, "run_times": {"this_property": ["The learned potential PET-OMat, first guess at the structure, which DFT may not use (8 atoms): 10 s on 4 vCPUs (AMD EPYC).", "The learned potential PET-OMat, screening and relaxations of candidate slabs, 3 runs (at most 112 atoms): from 45 s (1 face) to 6.1 min (12 faces) on 16 vCPUs (AMD EPYC), summing to 8.4 min.", "r²SCAN+rVV10 relaxation in a fixed cell, 6 runs (cell with vacuum): from 25 s (16 atoms, 36 k-points, 7 steps) to 3.9 min (32 atoms, 18 k-points, 17 steps) on 16 vCPUs, summing to 8.8 min.", "r²SCAN+rVV10 single point, 9 runs: from 17 s (8 atoms, 810 k-points) to 58 s (8 atoms, 1,035 k-points) on 16 vCPUs (Intel Xeon), summing to 6.5 min.", "Together these used 6.3 vCPU-hours.", "These runs were for 6 cuts of its faces together."]}}